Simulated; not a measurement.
{"material": "Al(001) on HfC(110) (rock salt structure)", "family": "metal films on conducting carbides and nitrides", "design": {"metal": "Al(001)", "substrate": "HfC(110)"}, "interface": "Al(001) on HfC(110) (rock salt structure)", "metal_structure": "fcc", "model": "A clean film on a clean face, at 0 K. It is strained to a common cell with at least six of its atoms to a layer, and never to a smaller one or a multiple of that, even where the two lattices match, so it usually meets the face at many different sites. The work of adhesion is the work to part them, or twice the metal's surface energy if that is less. The contact angle follows from it by the Young–Dupré equation.", "method": "r²SCAN+rVV10 with PAW at 450 eV, in the DFT code. The learned potential PET-MAD searched for the face's reconstruction and the film's placing, and DFT relaxed the lowest that it found, with the ceramic's lower half held and the film's outer layers rigid. There is no dipole correction. The ceramic's surface energy is that of the lowest reconstruction that PET-MAD found in short searches of the face's smallest cell and of larger ones, by r²SCAN+rVV10, with its own PAW datasets and a smooth cutoff centred on 390 eV. It was relaxed on the slab's top, and the underside's share was taken off, so that the value is for a slab with it on both faces. A longer search might lower it. Each material's crystal, the ceramic's surface energy, the metal's and an insulator's band edges were calculated once beforehand, and aren't among this design's timed runs. The crystals and edges are from the DFT code, and a surface energy whose method isn't given above is from the DFT code.", "check_against_measurements": {"summary": "The work of adhesion was compared with published wetting, mostly read at second hand (Samsonov 1980, Xiao 1996, Nicholas 1998, Frage 2002, and others). Nearly all is of liquid drops, whose works were divided by 0.78, the median ratio of the liquids' measured tensions to the calculated surface energies. Only six pairs on these crystals were scored, too few for a verdict. Changes between Ag, Cu, Co and Ni on TiN were 0.89 J/m² off, against 1.68 for predicting none. The one change of substrate was 2.7 J/m² off, against a single doubtful angle for Co on ZrN, so the least change is supported only for a change of metal. On TiN and TiC, Ag, Cu, Co and Sn came out 0.5 to 1.2 J/m² too high. Pairs that reacted in the laboratory or were disputed were left out, though some are allowed here, such as Co on TiC. The angle was not scored, and the height is unchecked. Those six are all on the rock salt structure. Two that were found later, Cu on Mo₂C and Ag on Ti₂SnC, were missed by 0.1 and 0.2 J/m². The second was calculated to wet fully, so its value is just twice silver's surface energy. The other structures are unchecked, as are films of Sb, Bi and compounds.", "properties": {"work of adhesion": {"bar": "missed, with an error in a change of 1.30 J/m² where at most 0.45 was allowed, on 4 independent changes where 8 were needed", "least_change_taken_as_resolved": "1.5 J/m²"}}}, "caution": "Some of these results are doubtful; see the notes after them.", "work_of_adhesion_J_per_m2": null, "work_to_part_J_per_m2": null, "work_to_part_before_sides_relax_J_per_m2": null, "work_to_part_by_PET_MAD_J_per_m2": null, "given_back_as_sides_relax_J_per_m2": null, "contact_angle_degrees": null, "metal_surface_energy_J_per_m2": 1.2, "ceramic_surface_energy_mean_of_both_faces_J_per_m2": 3.9, "first_layer_above_highest_ceramic_atom_angstrom": 2.2, "first_layer_to_nearest_ceramic_atom": {"Al–C": {"least_angstrom": 1.95, "mean_angstrom": 2.8, "film_atoms": 6, "film_atoms_near_the_least": 3, "near_means_within_angstrom": 0.35}, "Al–Hf": {"least_angstrom": 2.92, "mean_angstrom": 2.99, "film_atoms": 6, "film_atoms_near_the_least": 6, "near_means_within_angstrom": 0.35}}, "in_the_top_angstrom_of_a_cell_of_the_bare_face": "1 C and 1 Hf, for the reconstruction under the film", "area_angstrom2": 45.5, "film_principal_strains": [0.0051, -0.0523], "angle_as_laid_between_film_shortest_in_plane_bond_and_face_shortest_repeat_degrees": 35.3, "k_mesh": [5, 3, 1], "structure_relaxed_by_PET_MAD": {"cell_angstrom": [[3.274, 4.63, 0.0], [-6.548, 4.63, 0.0], [0.0, 0.0, 25.992]], "elements": ["C", "C", "C", "Hf", "Hf", "Hf", "C", "C", "C", "Hf", "Hf", "Hf", "C", "C", "C", "Hf", "Hf", "Hf", "C", "C", "C", "Hf", "Hf", "Hf", "C", "C", "C", "Hf", "Hf", "Hf", "Al", "Al", "Al", "Al", "Al", "Al", "Al", "Al", "Al", "Al", "Al", "Al", "Al", "Al", "Al", "Al", "Al", "Al", "Al", "Al", "Al", "Al", "Al", "Al"], "positions_angstrom": [[-3.274, 6.945, 5.5], [0.0, 2.315, 5.5], [0.0, 6.945, 5.5], [-3.274, 4.631, 5.58], [-0.0, 0.001, 5.58], [-0.0, 4.631, 5.58], [-1.638, 4.631, 7.022], [-4.912, 4.631, 7.022], [1.637, 4.631, 7.022], [-1.637, 6.946, 7.056], [1.637, 2.316, 7.056], [-1.637, 2.316, 7.056], [-3.274, 6.945, 8.716], [-0.0, 2.315, 8.716], [-3.274, 2.315, 8.716], [-3.274, 4.63, 8.716], [0.0, 0.0, 8.716], [0.0, 4.63, 8.716], [-1.64, 4.63, 10.388], [-4.912, 4.629, 10.394], [1.638, 4.629, 10.387], [-1.635, 6.948, 10.382], [1.636, 2.311, 10.381], [-1.638, 2.315, 10.375], [-3.275, 6.946, 11.937], [0.01, 2.312, 11.929], [-0.01, 6.95, 11.933], [-3.27, 4.637, 11.908], [-0.005, -0.002, 11.907], [-0.0, 4.632, 11.886], [0.238, 7.006, 13.876], [3.069, 6.892, 13.874], [-1.637, 9.27, 14.389], [1.762, 9.446, 14.347], [4.794, 9.086, 14.343], [0.013, 11.581, 13.897], [0.163, 9.546, 16.498], [2.462, 8.058, 16.482], [4.767, 6.748, 16.158], [-1.49, 7.167, 16.156], [0.784, 5.815, 16.488], [3.111, 4.374, 16.492], [0.534, 7.728, 18.497], [2.717, 6.184, 18.497], [-1.648, 9.271, 18.497], [2.171, 10.043, 18.497], [4.354, 8.5, 18.497], [-0.011, 11.586, 18.497], [0.261, 9.657, 20.492], [2.444, 8.114, 20.492], [4.627, 6.57, 20.492], [-1.376, 7.342, 20.492], [0.807, 5.798, 20.492], [2.99, 4.255, 20.492]]}, "structure_relaxed_by_DFT": {"cell_angstrom": [[3.274, 4.63, 0.0], [-6.548, 4.63, 0.0], [0.0, 0.0, 25.992]], "elements": ["C", "C", "C", "Hf", "Hf", "Hf", "C", "C", "C", "Hf", "Hf", "Hf", "C", "C", "C", "Hf", "Hf", "Hf", "C", "C", "C", "Hf", "Hf", "Hf", "C", "C", "C", "Hf", "Hf", "Hf", "Al", "Al", "Al", "Al", "Al", "Al", "Al", "Al", "Al", "Al", "Al", "Al", "Al", "Al", "Al", "Al", "Al", "Al", "Al", "Al", "Al", "Al", "Al", "Al"], "positions_angstrom": [[-3.274, 6.945, 5.5], [0.0, 2.315, 5.5], [0.0, 6.945, 5.5], [-3.274, 4.631, 5.58], [-0.0, 0.001, 5.58], [-0.0, 4.631, 5.58], [-1.638, 4.631, 7.022], [-4.912, 4.631, 7.022], [1.637, 4.631, 7.022], [-1.637, 6.946, 7.056], [1.637, 2.316, 7.056], [-1.637, 2.316, 7.056], [-3.274, 6.945, 8.716], [0.0, 2.315, 8.716], [-3.274, 2.315, 8.716], [-3.274, 4.63, 8.716], [0.0, 0.0, 8.716], [0.0, 4.63, 8.716], [-1.638, 4.631, 10.385], [-4.911, 4.631, 10.387], [1.638, 4.631, 10.385], [-1.636, 6.948, 10.354], [1.636, 2.314, 10.354], [-1.637, 2.316, 10.348], [-3.273, 6.946, 11.932], [0.002, 2.308, 11.929], [-0.0, 6.955, 11.93], [-3.275, 4.636, 11.894], [0.001, -0.003, 11.894], [-0.0, 4.632, 11.879], [0.19, 7.013, 13.877], [3.087, 6.885, 13.875], [-1.64, 9.26, 14.413], [1.772, 9.452, 14.378], [4.777, 9.08, 14.377], [-0.009, 11.576, 13.886], [0.153, 9.498, 16.462], [2.493, 8.06, 16.454], [4.794, 6.748, 16.153], [-1.532, 7.15, 16.152], [0.762, 5.828, 16.456], [3.108, 4.402, 16.465], [0.538, 7.722, 18.495], [2.721, 6.179, 18.495], [-1.644, 9.266, 18.495], [2.175, 10.037, 18.495], [4.358, 8.494, 18.495], [-0.007, 11.581, 18.495], [0.265, 9.652, 20.49], [2.448, 8.108, 20.49], [4.631, 6.565, 20.49], [-1.372, 7.336, 20.49], [0.811, 5.793, 20.49], [2.994, 4.25, 20.49]]}, "notes_on_the_results": {"warnings": ["The first layer's atoms have moved sideways against one another by 0.6 Å in rms, so that layer has turned or rearranged under the rest of the film, and the results are for that structure.", "The film wasn't laid on the reconstruction whose surface energy is given, but on a costlier one. On the lower one its height, its structure and any barrier could differ a good deal."], "why_null": "Values of work_of_adhesion_J_per_m2, work_to_part_J_per_m2, work_to_part_before_sides_relax_J_per_m2, work_to_part_by_PET_MAD_J_per_m2, given_back_as_sides_relax_J_per_m2 and contact_angle_degrees that aren't known to be sound are left out."}, "run_times": ["search of a film's placings with PET-MAD (54 atoms): 62 s on 16 vCPUs (AMD EPYC).", "r²SCAN+rVV10 relaxation of a slab, 5 runs (24 to 54 atoms): 23 to 134 s each on 16 vCPUs (AMD EPYC)."]}